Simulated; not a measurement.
{"formula": "LiGaSe2", "space_group": "Pna2_1", "property": "relaxed structure and ground state", "method": {"name": "HSEsol", "program": "dft", "in_general": "The crystal is relaxed with density functional theory in a plane-wave PAW code, using HSEsol, a hybrid of PBEsol with a quarter of exact exchange at short range, with spin. DFT starts from a learned potential's guess (PET-MAD or PET-OMat) where that lies near the starting structure, and from the starting structure too where the guess goes far. A few collinear magnetic orders are tried wherever a moment survives, and the relaxation keeps the starting symmetry unless such an order lowers it. All this is at 0 K, for perfectly ordered crystals, without zero-point energy, spin–orbit coupling, a Hubbard U or long-range dispersion forces. Here r²SCAN relaxes each crystal first and searches its magnetic orders. HSEsol then relaxes it again on a coarser k-mesh, and its energy is corrected to the usual mesh by the change that r²SCAN shows between the two. In HSE06, where we tested it, that leaves an error of about 2 meV per atom in an insulator, and up to 20 in a metal. Where both functionals give a crystal no moments and a gap of over 0.15 eV, and r²SCAN shows that the coarser mesh displaces its structure, that is corrected in the same way.", "caveats": ["HSEsol keeps HSE06's screening length, which HSE06's authors chose partly by its agreement with 13 solids' measured band gaps, and this crystal may have been among them."]}, "structure": {"cell": {"a": 6.815, "b": 8.215, "c": 6.523}, "sites": [["Li", "4a", 0.0872, 0.1214, 0], ["Ga", "4a", 0.0728, 0.626, 0.0034], ["Se", "4a", 0.0664, 0.6191, 0.3716], ["Se", "4a", 0.0932, 0.1342, 0.3867]], "relaxed_in": "HSEsol", "starting_structure": "a measured one from the Crystallography Open Database", "before_relaxation": {"space_group": "Pna2_1", "cell": {"a": 6.832, "b": 8.237, "c": 6.535}, "sites": [["Li", "4a", 0.09, 0.122, 0], ["Ga", "4a", 0.073, 0.6259, 0.0049], ["Se", "4a", 0.0661, 0.6186, 0.3727], ["Se", "4a", 0.0936, 0.1348, 0.3884]]}}, "values": {"volume_Å3_per_atom": 22.83, "density_g_per_cm3": 4.27, "formation_energy_eV_per_atom": -1.039, "band_gap_eV": 3.22, "least_direct_gap_eV": 3.22, "magnetic_order": "none"}, "measured": ["Measured at an unlisted temperature: a = 6.832 Å, b = 8.237 Å and c = 6.535 Å (Isaenko et al., Crystal Research and Technology 38, 379, 2003; COD 1531591). The relaxed volume is 0.7% smaller. In the measured cell, the relaxed fractional coordinates put every atom within 0.03 Å of its measured place."], "notes_on_the_results": {"notes": ["Relaxed LiGaSe₂: space group Pna2_1, 16 atoms in the primitive cell, 22.83 Å³ per atom, 4.27 g/cm³", "Neighbours: Li has 4 Se (1 at 2.50, 2 at 2.52 and 1 at 2.54 Å) [LiSe₄ tetrahedron, angles 107 to 114°]. Ga has 4 Se (1 at 2.39 and 3 at 2.40 Å) [GaSe₄ tetrahedron, angles 107 to 113°]. Se1 has 2 Ga at 2.39 and 2.40 Å and 2 Li at 2.50 and 2.52 Å. Se2 has 2 Ga at 2.40 Å and 2 Li at 2.52 and 2.54 Å. The shortest Li–Ga distance is 3.88 Å and Ga–Ga 3.97 Å.", "Formation energy: −1.039 eV per atom, from bcc Li (space group Im-3m), α-Ga (space group Cmce) and trigonal Se (space group P3_121).", "Magnetism: no moments.", "r²SCAN had relaxed the crystal to 23.45 Å³ per atom.", "Band gap (HSEsol): 3.22 eV, direct, at Γ. On this structure r²SCAN's gap is 2.85 eV, and direct."]}, "run_times": {"this_calculation": ["r²SCAN single point, 4 runs (16 atoms): from 12 s (3×3×3 k-mesh) to 62 s (36 k-points, spin-polarised) on 4 vCPUs (AMD EPYC), summing to 3.0 min.", "r²SCAN relaxation (16 atoms, 36 k-points, 4 steps): 9 s on 16 vCPUs (AMD EPYC).", "HSEsol relaxation (16 atoms, 3×3×3 k-mesh, 3 steps): 3.5 min on 16 vCPUs (AMD EPYC).", "r²SCAN single point with band energies (16 atoms, 36 k-points, bands at 66 k-points): 12 s on 16 vCPUs (AMD EPYC).", "r²SCAN single point with band energies (16 atoms, 36 k-points, bands at 4 k-points): 15 s on 4 vCPUs (AMD EPYC).", "HSEsol single point with band energies (16 atoms, 36 k-points, bands at 2 k-points): 1.7 min on 16 vCPUs (AMD EPYC).", "Together these used 1.7 vCPU-hours."]}}